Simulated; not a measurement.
{"formula": "C7H6O4", "space_group": "P-1", "property": "Bader charges", "method": {"name": "r²SCAN+rVV10, with Bader's analysis of the density", "program": "our DFT code", "known_error": "In our tests on over 100 crystals, our DFT code's and VASP's mean charges of an element differed by 0.01 e in the median, and by about 0.3 e at most, in perchlorates, where our DFT code's match a calculation with all the electrons."}, "notes": ["Sites are numbered by element in the order of the structure's list, and are given only where an element's atoms differ by 0.05 e or more.", "A Bader charge is not an oxidation state: in a salt it's usually smaller, and in an alloy it also counts how the atoms share the space.", "Our own script averages the atoms' charges, and gives any maximum of the density on a bond between two like atoms of a non-metal or metalloid to those atoms.", "The remaining notes are on the crystal's structure and ground state.", "In a crystal of molecules, the gap in r²SCAN+rVV10 was typically 35 to 45% narrower than by G₀W₀ in our tests."], "values": {"mean_charges_e": {"C": 0.39, "H": 0.36, "O": -1.23}, "charges_of_unlike_sites_e": {"C1": -0.01, "C2": 0.01, "C3": -0.01, "C4": 0.61, "C5": -0.01, "C6": -0.01, "C7": -0.01, "C8": 1.62, "C9": 0.52, "C10": 0.54, "C11": 0.02, "C12": 0.0, "C13": 0.6, "C14": 1.59, "H1": 0.08, "H2": 0.06, "H3": 0.65, "H4": 0.08, "H5": 0.09, "H6": 0.06, "H7": 0.66, "H8": 0.66, "H9": 0.66, "H10": 0.07, "H11": 0.64, "H12": 0.65, "O1": -1.21, "O2": -1.25, "O3": -1.23, "O4": -1.23, "O5": -1.22, "O6": -1.22, "O7": -1.2, "O8": -1.25}, "mean_basin_volumes_Å3": {"C": 9.0, "H": 4.0, "O": 15.8}}, "structure": {"cell": {"a": 8.225, "b": 9.299, "c": 9.778, "alpha": 67.27, "beta": 68.44, "gamma": 65.69}, "sites": [["C", "2i", 0.0147, 0.1972, 0.4669], ["C", "2i", 0.045, 0.6354, 0.6092], ["C", "2i", 0.0458, 0.1473, 0.0784], ["C", "2i", 0.0717, 0.46, 0.3424], ["C", "2i", 0.1313, 0.2616, 0.0433], ["C", "2i", 0.1279, 0.9829, 0.1487], ["C", "2i", 0.1869, 0.1252, 0.4961], ["C", "2i", 0.2278, 0.5561, 0.6389], ["C", "2i", 0.247, 0.3842, 0.3711], ["C", "2i", 0.2935, 0.934, 0.1855], ["C", "2i", 0.2995, 0.2145, 0.0795], ["C", "2i", 0.3035, 0.2192, 0.4482], ["C", "2i", 0.3807, 0.0492, 0.1535], ["C", "2i", 0.391, 0.3347, 0.0419], ["H", "2i", 0.0788, 0.8726, 0.495], ["H", "2i", 0.084, 0.8153, 0.9498], ["H", "2i", 0.1039, 0.3444, 0.7332], ["H", "2i", 0.0707, 0.3885, -0.0139], ["H", "2i", 0.0647, 0.89, 0.1765], ["H", "2i", 0.2311, -0.0038, 0.5574], ["H", "2i", 0.3056, 0.5927, 0.2907], ["H", "2i", 0.3708, 0.564, 0.96], ["H", "2i", 0.4406, 0.5952, 0.6343], ["H", "2i", 0.4382, 0.1655, 0.4721], ["H", "2i", 0.4155, 0.9127, 0.8407], ["H", "2i", 0.491, 0.746, 0.2678], ["O", "2i", 0.0265, 0.6209, 0.2692], ["O", "2i", 0.2907, 0.4049, 0.6898], ["O", "2i", 0.303, 0.4869, 0.9782], ["O", "2i", 0.3199, 0.6566, 0.6072], ["O", "2i", 0.3638, 0.4735, 0.3215], ["O", "2i", 0.369, 0.773, 0.2532], ["O", "2i", 0.4614, 0.007, 0.8037], ["O", "2i", 0.4565, 0.7043, 0.9315]], "relaxed_in": "r²SCAN+rVV10", "starting_structure": "a measured one from the Crystallography Open Database"}, "ground_state": {"method": "r²SCAN+rVV10", "program": "our DFT code", "energy_above_hull_meV_per_atom": 173, "magnetic_order": "none"}, "notes_on_the_results": {"notes": ["The remaining notes are on the crystal's structure and ground state.", "Its volume ends 8% smaller than in the measured structure from which it began. The calculation leaves out thermal and zero-point expansion."]}, "run_times": {"this_property": ["Our DFT code, r²SCAN+rVV10 single point with Bader charges (68 atoms, 80 k-points): 62 s on 16 vCPUs (Intel Xeon)."]}}